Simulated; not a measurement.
{"formula": "Ca2Ir2GaGe3", "space_group": "Cm", "property": "electric field gradients and quadrupole couplings", "method": {"name": "r²SCAN", "program": "dft", "known_error": "These runs use's own PAW data, which differ from the ground state's."}, "notes": ["The gradients are for atoms at rest. Vzz is the tensor's principal value of largest size. A coupling is the size of eQVzz/h, for the isotope's tabulated quadrupole moment Q (Stone, IAEA, INDC(NDS)-0833, 2021). A site's number counts its element's sites in the structure's order.", "Spin–orbit coupling is left out, which can move the gradients at and beside Ir. In our tests it moved some heavy elements' by next to nothing, and Bi's in Bi₂Se₃ by over half."], "caution": "Some of these results are doubtful; see the notes after them.", "structure": {"cell": {"a": 10.598, "b": 4.117, "c": 6.935, "beta": 90.52}, "sites": [["Ca", "2a", 0, 0, 0], ["Ca", "2a", 0.135, 0, 0.5032], ["Ir", "2a", 0.2782, 0, 0.9972], ["Ir", "2a", 0.8568, 0, 0.5095], ["Ga", "2a", 0.4163, 0, 0.3025], ["Ge", "2a", 0.4173, 0, 0.6985], ["Ge", "2a", 0.7167, 0, 0.8051], ["Ge", "2a", 0.7232, 0, 0.2047]], "relaxed_in": "r²SCAN", "starting_structure": "a calculated one from the Open Quantum Materials Database"}, "values": {"sites": {"Ca1": {"Vzz_1e21_V_per_m2": -3.04, "asymmetry": 0.89, "isotope": "43Ca", "quadrupole_coupling_size_MHz": 2.99, "highest_NQR_line_MHz": 0.587}, "Ca2": {"Vzz_1e21_V_per_m2": -3.49, "asymmetry": 0.7, "isotope": "43Ca", "quadrupole_coupling_size_MHz": 3.44, "highest_NQR_line_MHz": 0.698}, "Ir1": {"Vzz_1e21_V_per_m2": -13.5, "asymmetry": 0.23, "Vzz_axis": "along b", "isotope": "191Ir", "quadrupole_coupling_size_MHz": 266, "highest_NQR_line_MHz": 134}, "Ir2": {"Vzz_1e21_V_per_m2": -9.01, "asymmetry": 0.44, "Vzz_axis": "along b", "isotope": "191Ir", "quadrupole_coupling_size_MHz": 178, "highest_NQR_line_MHz": 91.8}, "Ga": {"Vzz_1e21_V_per_m2": 8.61, "asymmetry": 0.03, "isotope": "69Ga", "quadrupole_coupling_size_MHz": 35.6, "highest_NQR_line_MHz": 17.8}, "Ge1": {"Vzz_1e21_V_per_m2": 10.7, "asymmetry": 0.38, "isotope": "73Ge", "quadrupole_coupling_size_MHz": 50.5, "highest_NQR_line_MHz": 8.33}, "Ge2": {"Vzz_1e21_V_per_m2": 10.2, "asymmetry": 0.61, "isotope": "73Ge", "quadrupole_coupling_size_MHz": 48.6, "highest_NQR_line_MHz": 7.85}, "Ge3": {"Vzz_1e21_V_per_m2": 8.42, "asymmetry": 0.39, "isotope": "73Ge", "quadrupole_coupling_size_MHz": 39.9, "highest_NQR_line_MHz": 6.57}}}, "ground_state": {"method": "r²SCAN", "program": "dft", "energy_above_hull_meV_per_atom": 53, "magnetic_order": "none"}, "notes_on_the_results": {"notes": ["By Löwdin's projections in the DFT code, Ir1's d orbitals hold 8.12 electrons, and dxy + dx²−y² − (dxz + dyz)/2 − dz² is +0.01, with z along the axis of Vzz; Ir2's d orbitals hold 8.14 electrons, and dxy + dx²−y² − (dxz + dyz)/2 − dz² is −0.04, with z along the axis of Vzz. These counts move charge from anions to cations, so they compare only between sites with like neighbours, and to about 0.03 electron. A positive imbalance makes Vzz more positive, but uneven p orbitals, which aren't counted, often outweigh it.", "The gradient at Ir1 and Ir2 is less sure than the known error says.", "At Ca1, Ca2, Ga, Ge1, Ge2 and Ge3, a coarser mesh of k-points may change the gradient by up to a quarter, or by 0.04 × 10²¹ V/m² where it is small.", "Where the asymmetry is near 1, Vzz's sign and axis say little."]}, "run_times": {"this_property": ["r²SCAN single point with electric field gradients (8 atoms, 2,560 k-points): 55 s on 16 vCPUs (Intel Xeon).", "r²SCAN single point with electric field gradients on a coarser k-mesh as a check (8 atoms, 1,296 k-points): 62 s on 4 vCPUs (Intel Xeon).", "r²SCAN single point (8 atoms, 576 k-points): 23 s on 16 vCPUs (AMD EPYC).", "Together these used 25 vCPU-minutes."]}}